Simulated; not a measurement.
{"formula": "Ag2PdPt3S8", "space_group": "P2/m", "property": "relaxed structure and formation energy", "method": {"name": "r²SCAN", "program": "dft", "known_error": "On compounds other than oxides and halides in our tests, it missed measured formation enthalpies by 0.06 eV per atom and volumes by 1.6% on average. Its competing phases and elements may have used any of our builds. Put on one zero, their energies agreed within 0.13 meV per atom in nine of ten, but about one magnetic run in fifty ended in another state."}, "notes": ["A learned potential took the relaxation's first steps, and DFT finished it. No distortion of lower symmetry was looked for, except any that an order of spins or orbitals brings, so the crystal may be unstable against one.", "The values with spin–orbit coupling rest on a further run, with no atom moved. All the others leave it out.", "The hull is built from a list of measured and predicted phases of these elements, in the same method. Most of those were relaxed by a learned potential and then loosely by DFT, which in a few left the potential's cell as it was.", "In our tests the cohesive energies of 22 transition metals missed by 0.4 eV per atom on average, and a compound carries its elements' errors in proportion.", "A label such as Pt1 counts that element's sites, in the structure's order.", "Our list of phases has no other structure of this formula, so none was compared.", "r²SCAN puts Cu's and Ag's filled d levels too high, so such a compound's gap is typically 0.6 to 1.1 eV too narrow, and can close."], "caution": "Some of these results are doubtful; see the notes after them.", "values": {"formation_energy_eV_per_atom": -0.363, "energy_above_hull_meV_per_atom": 19, "cohesive_energy_eV_per_atom": 3.97, "band_gap_eV": 0.21, "gap_is_direct": false, "least_direct_gap_eV": 0.57, "density_g_per_cm3": 7.11, "volume_Å3_per_atom": 19.42, "magnetic_order": "none", "formation_energy_with_spin_orbit_eV_per_atom": -0.362, "band_gap_with_spin_orbit_eV": 0.22, "least_direct_gap_with_spin_orbit_eV": 0.51, "dimensions_of_bonding": 3, "is_polar": false, "nearest_neighbours_Å": {"Pt–S": 2.33, "Pd–S": 2.4, "Ag–S": 2.5}, "neighbours": {"Ag": "4 S (1 at 2.50, 2 at 2.51 and 1 at 2.65 Å) and 1 Ag at 3.12 Å [AgS₄, with angles of 93, 101, 106 and 124°]", "Pd": "6 S (4 at 2.40 and 2 at 2.44 Å) [PdS₆ octahedron, angles 82 to 98°]", "Pt1": "6 S (4 at 2.33 and 2 at 3.16 Å) [PtS₄ square, angles 86 to 94°]", "Pt2": "6 S (4 at 2.39 and 2 at 2.40 Å) [PtS₆ octahedron, angles 81 to 97°]", "S1": "2 Pt at 2.40 Å and 2 Ag at 2.50 and 2.65 Å", "S2": "3 Pt (2 at 2.39 and 1 at 3.16 Å) and 1 Pd at 2.44 Å", "S3": "2 Pt at 2.33 and 2.39 Å, 1 Pd at 2.40 Å and 1 Ag at 2.51 Å"}, "shortest_distances_of_other_pairs_Å": {"Pd–Pt": 3.41, "Pt–Pt": 3.51, "Ag–Pt": 3.91}, "lowest_mixture_of_other_formulas": [{"formula": "PtS2", "space_group": "P-3m1", "share_of_atoms": 0.643, "formation_energy_eV_per_atom": -0.45, "structure_is_from": "the Materials Project"}, {"formula": "Ag2S", "space_group": "Cmcm", "share_of_atoms": 0.214, "formation_energy_eV_per_atom": -0.125, "structure_is_from": "the Materials Project"}, {"formula": "PdS", "space_group": "P4_2/m", "share_of_atoms": 0.143, "formation_energy_eV_per_atom": -0.467, "structure_is_from": "the Materials Project"}], "energy_above_that_mixture_meV_per_atom": 19}, "structure": {"cell": {"a": 6.282, "b": 7.164, "c": 6.8, "beta": 117.36}, "sites": [["Ag", "2m", 0.2218, 0, 0.4051], ["Pd", "1b", 0, 0.5, 0], ["Pt", "1h", 0.5, 0.5, 0.5], ["Pt", "2j", 0.5, 0.2548, 0], ["S", "2m", 0.2536, 0, 0.7861], ["S", "2n", 0.2315, 0.5, 0.7943], ["S", "4o", 0.3005, 0.2793, 0.2251]], "relaxed_in": "r²SCAN", "before_relaxation": {"source": "a calculated one, made by putting other elements into a structure from the Materials Project or the Crystallography Open Database and relaxing it with the learned potential PET-OMat", "space_group": "P2/m", "cell": {"a": 6.333, "b": 7.267, "c": 6.674, "beta": 115.27}, "sites": [["Ag", "2m", 0.2135, 0, 0.398], ["Pd", "1b", 0, 0.5, 0], ["Pt", "1h", 0.5, 0.5, 0.5], ["Pt", "2j", 0.5, 0.255, 0], ["S", "2m", 0.2609, 0, 0.7913], ["S", "2n", 0.245, 0.5, 0.7957], ["S", "4o", 0.2937, 0.2835, 0.2273]]}}, "notes_on_the_results": {"notes": ["With a gap as narrow as this crystal's, r²SCAN can put the wrong valley lowest, as it does in Ge.", "Through its 4 S, Ag shares an edge with 1 Ag, and corners with 2 Pd and 8 Pt. Through its 6 S, Pd shares edges with 6 Pt, and corners with 4 Ag and 2 Pt. Through its 6 S, Pt1 shares edges with 2 Pd and 4 Pt, and corners with 4 Ag and 2 Pd. Through its 6 S, Pt2 shares edges with 2 Pd and 4 Pt, and corners with 6 Ag.", "The formation energy is relative to fcc Ag, fcc Pd (ferromagnetic in r²SCAN, unlike the real metal; the moments lower that metal by about 10 meV per Pd atom), fcc Pt and orthorhombic S₈.", "No moments survive from a start with parallel spins.", "The band gap is indirect, from the zone-boundary point k = (0, 0.5, 0) to a point near k = (0.31, 0.5, 0.23). The least direct gap lies at the zone-boundary point k = (0.5, 0.5, 0). Here k is in the reciprocal axes of the conventional cell."]}, "run_times": {"relaxation_and_ground_state": ["The learned potential PET-MAD, first guess at the structure, which DFT may not use (14 atoms): 13 s on 4 vCPUs (AMD EPYC).", "r²SCAN single point, 3 runs (14 atoms): from 18 s (48 k-points) to 36 s (144 k-points) on 4 vCPUs (AMD EPYC), summing to 81 s.", "r²SCAN single point (14 atoms, 160 k-points): 9 s on 16 vCPUs (AMD EPYC).", "r²SCAN relaxation (14 atoms, 72 k-points, 5 steps): 17 s on 16 vCPUs (AMD EPYC).", "r²SCAN single point with band energies, 3 runs (14 atoms, 96 k-points): from 10 s (bands at 57 k-points) to 19 s (bands at 182 k-points) on 16 vCPUs (AMD EPYC), summing to 39 s.", "r²SCAN+SOC single point with band energies (14 atoms, 48 k-points, bands at 14 k-points): 19 s on 16 vCPUs (AMD EPYC).", "Together these used 29 vCPU-minutes."]}}